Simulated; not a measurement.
{"formula": "Li2InSbS4", "space_group": "P2/m", "property": "band gap", "method": {"name": "HSE06, without phonons or spin–orbit coupling, but for the values that name the coupling", "program": "dft", "known_error": "In our tests on 150 semiconductors to which it gave 1 to 4 eV, HSE06 missed the measured gap by 0.3 eV on average, and was up to about 1 eV too narrow in ionic ones."}, "notes": ["HSE06's band edges were sought on its k-mesh, at points where the ground state's bands lie at or near their edges, and where its own levels pointed to a narrower gap. So a place that symmetry doesn't fix is usually taken from those bands, and is only rough.", "The change that spin–orbit coupling makes to the gap is from HSE06 made self-consistent with it.", "Coordinates of k are in the reciprocal axes of the conventional cell."], "values": {"band_gap_eV": 1.27, "gap_type": "indirect", "valence_top_at": "near k = (0.5, 0.17, 0)", "conduction_bottom_at": "zone-boundary point k = (0.5, 0.5, −0.5)", "least_direct_gap_eV": 2.13, "least_direct_gap_at": "zone-boundary point k = (0.5, 0, 0)", "band_gap_with_spin_orbit_eV": 1.26, "least_direct_gap_with_spin_orbit_eV": 2.1}, "structure": {"cell": {"a": 6.598, "b": 3.816, "c": 6.607, "beta": 109.35}, "sites": [["Li", "1a", 0, 0, 0], ["Li", "1e", 0.5, 0.5, 0], ["In", "1f", 0, 0.5, 0.5], ["Sb", "1g", 0.5, 0, 0.5], ["S", "2m", 0.2379, 0, 0.7452], ["S", "2n", 0.2407, 0.5, 0.2462]], "relaxed_in": "r²SCAN", "starting_structure": "a calculated one from the Alexandria database"}, "ground_state": {"method": "r²SCAN", "program": "dft", "energy_above_hull_meV_per_atom": 60, "band_gap_eV": 0.88, "band_gap_with_spin_orbit_eV": 0.88, "magnetic_order": "none"}, "run_times": {"this_property": ["HSE06 single point with band energies, 2 runs (8 atoms): 7 s (45 k-points, bands at 4 k-points) and 13 s (96 k-points, bands at 3 k-points) on 16 vCPUs (Intel Xeon).", "HSE06+SOC single point with band energies (8 atoms, 45 k-points, bands at 4 k-points): 39 s on 16 vCPUs (Intel Xeon).", "Together these used 16 vCPU-minutes."]}}